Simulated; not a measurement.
{"formula": "NbZn4", "space_group": "Imma", "property": "optical response and colour of a metal", "method": {"name": "r²SCAN", "program": "dft", "known_error": "In our tests on 21 metals, its reflectance near 633 nm missed the measured one by 4 percentage points in the median, but by 19 to 28 in copper, TiN and AuAl₂, and in an earlier test by 38 in VN."}, "notes": ["The spectrum is that of independent particles, without local fields or spin–orbit coupling. The free electrons' damping isn't calculated, but taken as 0.1 eV. The transitions between bands are smeared by 0.1 eV, and their lifetimes, which would smooth peaks and dips, are left out.", "A reflectance is a flat surface's at normal incidence, and the colour is that of its mirror reflection in daylight. They and ε are means over polarisations. The film is free-standing and has that mean ε, and the sunlight is AM1.5G. The sphere is far smaller than the wavelength, and a value for a range is a mean over photon energy.", "The lowest plasmon is taken as the first energy at which ε₁ rises through zero with an ε₂ under 2, or under 5 if that zero is sharp. The strongest peak of energy loss can lie far higher. Over 8 eV ε₁ often grazes zero, so the plasmon can be many eV wide, and another zero could have counted. Its energy hasn't been tested against measurement."], "structure": {"cell": {"a": 4.103, "b": 5.582, "c": 12.924}, "sites": [["Nb", "4e", 0, 0.25, 0.3982], ["Zn", "4a", 0, 0, 0], ["Zn", "4e", 0, 0.25, 0.6125], ["Zn", "8h", 0, 0.008, 0.1992]], "relaxed_in": "r²SCAN", "starting_structure": "a calculated one from the Alexandria database"}, "values": {"unscreened_plasma_energy_of_free_electrons_eV": 3.39, "least_unscreened_plasma_energy_over_polarisations_eV": 2.75, "polarisation_of_plasmon_and_onset": "along b", "lowest_plasmon_eV": 15.05, "interband_onset_eV": null, "reflectance_percent": {"450 nm": 44, "550 nm": 49, "633 nm": 51, "650 nm": 52}, "permittivity_at_633_nm": {"ε1": 3.1, "ε2": 19}, "interband_ε2": {"0.5 eV": 30, "0.75 eV": 33, "1 eV": 33, "1.25 eV": 24, "1.5 eV": 22, "2 eV": 19, "3 eV": 12, "5 eV": 19}, "colour_CIELAB": {"L*": 75, "a*": 0, "b*": 5, "C*": 5}, "sunlight_absorbed_by_an_opaque_piece_percent": 48, "daylight_through_a_10_nm_film_percent": 27, "width_of_hyperbolic_range_eV": 0.0, "absorption_of_a_small_sphere_in_water_um2_per_um3": {"400 to 700 nm": 15, "700 to 1350 nm": 5.3}, "mean_interband_ε2_from_800_to_2500_nm": 29}, "ground_state": {"method": "r²SCAN", "program": "dft", "energy_above_hull_meV_per_atom": 69, "magnetic_order": "none"}, "notes_on_the_results": {"notes": ["The free electrons' plasma energy is 3.39 eV (3.4 along a, 3.9 along b and 2.8 along c). The plasmon is given for light polarised along b, where the crystal conducts best. That polarisation's ε₁ first rises through zero at 0.72 eV, but with an ε₂ of 37 that is too damped to count as a plasmon. The lowest zero that is sharp, or has little loss, is the plasmon at 15.05 eV.", "Up to 8 eV, the mean ε₂ of the transitions between bands has a local peak of 22 at 4.8 eV. For light polarised along b, the ε₂ of the transitions between bands is already over 1 at 0.3 eV, the lowest energy that is looked at, so no onset is given. A clear window, in which it stays under 1 just above the plasmon, is looked for only where the plasmon lies under 5 eV.", "At 633 nm, by axis, ε is 6.7 + 18i along a, 2.7 + 20i along b and −0.10 + 20i along c. Depending on the polarisation, it reflects 48% along a, 52% along b and 54% along c, a contrast of 6 points.", "Between 0.5 and 5 eV, a small sphere of it in water absorbs with its most prominent peak at 3.28 eV, where its cross-section for each volume is 21 μm² per μm³ and ε is 1.9 + 10i for the polarisation that absorbs most. By 5 eV that cross-section has risen further, to 29. The sphere's plasmon needs ε₁ near −3.5 and a small ε₂.", "From 1.68 eV to 2.55 eV, ε₁ is negative for one polarisation and positive for another, and that is the widest of several such stretches. But to count as hyperbolic it has to be larger in size than ε₂ in both, and no such range is 0.05 eV wide. Within that stretch it comes nearest at 2.32 eV, where ε is 5.5 + 14i along a, 3.2 + 18i along b and −1.6 + 15i along c."]}, "run_times": {"this_property": ["r²SCAN single point with independent-particle optics (10 atoms, 384 k-points, 119 bands, k·p interpolation between the k-points): 88 s on 4 vCPUs (AMD EPYC)."]}}